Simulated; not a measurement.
{"formula": "MgGeTeO6", "space_group": "P-31c", "property": "point defect", "of": {"defect": "F on O's site"}, "method": {"name": "HSE06 supercell at one k-point, with the atoms held where r²SCAN left them after a search in PBEsol, and corrected for its size", "program": "VASP 6.6.1, with our DFT code for the band gap and the permittivities, and pydefect 0.10.1 for the correction"}, "notes": ["Charges from +1 to −1 were calculated, in a supercell of 72 atoms whose images lie 9.9 Å apart. There, at one mean-value k-point, away from Γ, VASP relaxed eleven defect structures with PBEsol, and then, with r²SCAN, the best at each charge that the defect held. A relaxation stops, often at its first step in the second functional, once it is predicted to gain under 4 meV more in the first or 8 meV in the second, and that gain is counted. One that runs out of steps may have up to 50 meV left. The size correction (after Kumagai and Oba) uses a static permittivity of 7.8 to 10.6 by axis.", "VASP then ran HSE06 on three of the defect's structures and on the perfect cell, with the atoms held. Those are the states that were stable in r²SCAN or might become so, and the hybrid hasn't tested any other charge. The valence-band top is the perfect cell's highest level, moved by r²SCAN's step from its k-point to the true top, and the gap of 4.7 eV is HSE06's by our DFT code. These values leave out spin–orbit coupling, which hardly changes the ground state's gap.", "Only the nearest neighbours are listed, so longer bonds may be left out.", "The remaining notes are on the crystal's structure and ground state.", "The gap in r²SCAN is typically 20 to 30% too narrow, by our tests."], "caution": "Some of these results are doubtful; see the notes after them.", "values": {"host_band_gap_eV": 4.73, "stable_charges": [1, 0, -1], "transition_levels": [{"charges": "+1/0", "above_valence_band_eV": 3.69, "below_conduction_band_eV": 1.04}, {"charges": "0/-1", "above_valence_band_eV": 3.77, "below_conduction_band_eV": 0.96}]}, "structure": {"cell": {"a": 4.969, "c": 9.096}, "sites": [["Mg", "2b", 0, 0, 0], ["Ge", "2c", "1/3", "2/3", 0.25], ["Te", "2d", "2/3", "1/3", 0.25], ["O", "12i", 0.0045, 0.359, 0.1354]], "relaxed_in": "r²SCAN", "starting_structure": "a calculated one from the Alexandria database"}, "ground_state": {"method": "r²SCAN", "program": "our DFT code", "energy_above_hull_meV_per_atom": 0, "magnetic_order": "none"}, "notes_on_the_results": {"notes": ["As the Fermi level rises through the gap, the defect's charge goes from +1 to 0, then −1. (+1/0) lies 3.69 eV above the valence-band top and 1.04 eV below the conduction-band bottom. (0/−1) lies 3.77 eV above the valence-band top and 0.96 eV below the conduction-band bottom.", "Counting from the valence-band top, the study from r²SCAN's energies, in the same gap, has (+1/0) at 3.73 eV; (0/−1) at 3.88 eV.", "At a charge of +1, it has 1 Te at 2.07 Å, 1 Ge at 2.10 Å and 1 Mg at 2.24 Å, where O had 1 Ge at 1.90 Å, 1 Te at 1.93 Å and 1 Mg at 2.16 Å. At a charge of 0, with one unpaired electron and 87% of the atoms' spin on one Te and four O, it has 1 Ge at 2.00 Å, 1 Mg at 2.05 Å and 1 Te at 2.37 Å, where O had 1 Ge at 1.90 Å, 1 Te at 1.93 Å and 1 Mg at 2.16 Å, and lies 0.4 Å off the site. At a charge of −1, it has 1 Ge at 1.96 Å, 1 Mg at 1.98 Å, 1 O at 2.39 Å and 1 Te at 2.50 Å, where O had 1 Ge at 1.90 Å, 1 Te at 1.93 Å and 1 Mg at 2.16 Å, and lies 0.6 Å off the site.", "The charge 0 is stable by only 0.04 eV, which is within this method's error, so it may not be stable at all. HSE06 often makes so wide a gap too narrow, by a few tenths of an eV or, in the widest, by over 2 eV, so levels may lie further from one edge or both than is given, and one just inside the true gap may be missed."], "on_the_method": {"known_error": "Twenty donors' levels were 0.13 eV from measured ones on average, but the eight deeper than 0.1 eV were 0.3 off and the worst 1.2."}}, "run_times": {"this_property": ["Our DFT code, r²SCAN single point (18 atoms, 75 k-points): 8 s on 4 vCPUs (Intel Xeon Platinum 8488C).", "Our DFT code, HSE06 single point with band energies (18 atoms, 32 k-points, bands at 3 k-points): 45 s on 16 vCPUs (Intel Xeon Platinum 8488C).", "Our DFT code, r²SCAN single point with band energies (18 atoms, 144 k-points, bands at 4 k-points): 15 s on 4 vCPUs (Intel Xeon 6975P-C).", "Our DFT code, r²SCAN DFPT Γ-point phonons, permittivity and Born charges with their ground state (18 atoms, 75 k-points, further k-points of its own for the field's response): 29 s on 16 vCPUs (AMD EPYC).", "pydefect, finite-size charge corrections, 12 runs: 2 to 3 s each on 4 vCPUs, summing to 26 s.", "Its runs, timed or not, include those on the perfect crystal, and the semilocal search for the defect's structures."]}}